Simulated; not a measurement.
{"formula": "FeIr4", "space_group": "I4/m", "property": "surface energy and work function", "of": {"face": "(1 0 1)", "termination": "half a plane of Fe, with Ir at 0.65 Å beneath it as cut"}, "method": {"name": "r²SCAN on a slab", "program": "dft", "known_error": "In our r²SCAN tests on four faces of Fe and Ni, work functions were 0.25 to 1.0 eV too low, and Fe's mean surface energy matched measurement; other magnets' are untested."}, "notes": ["The slab was started in the crystal's magnetic order, and no other was tried at the face.", "The surface stress is rough: in our test on one face of a metal, it went from 0.8 to 1.9 N/m with the mesh and the thickness.", "The moments are sizes, for each element's outermost atoms, however deep those lie. Each is within a sphere whose radius is about 0.4 of its atom's shortest bond, so a change in that bond at the face changes the value by that alone.", "The cut leaves half of one plane on each side, and a face that ends in a whole plane can have very different values.", "The cut breaks 32.6 Ir–Ir (2.68 to 2.72 Å) and 28.0 Fe–Ir (2.67 to 2.71 Å) bonds per nm², for the two new faces together.", "The slab is bare and stoichiometric. A learned potential (PET-OMat) chose its cut and starting positions, from which r²SCAN relaxed it. A reconstruction may have been missed, and no other thickness was tried.", "The values leave out spin–orbit coupling.", "The remaining notes are on the crystal's structure and ground state.", "r²SCAN puts the magnetic metals Cr, Fe and Co too low in energy beside many of their compounds, so one that has been made can seem unstable, most of all where that element is among its competing phases.", "r²SCAN can give a metal moments that are too large, or that the real one lacks, and can choose the wrong order."], "structure": {"cell": {"a": 6.015, "c": 3.831}, "sites": [["Fe", "2a", 0, 0, 0], ["Ir", "8h", 0.1999, 0.3973, 0]], "relaxed_in": "r²SCAN", "starting_structure": "a calculated one from the Alexandria database", "slab": {"atoms": 80, "thickness_A": 12.9, "surface_cell": {"a": 9.32, "b": 9.34, "gamma": 80.4}}}, "values": {"surface_energy_J_per_m2": 2.88, "work_function_eV": 4.78, "tensile_surface_stress_averaged_over_directions_N_per_m": 1.6, "outer_atoms_move_out_from_slab_middle_A": {"Fe": -0.2}, "moment_within_spheres_of_topmost_atoms_μB": {"Fe": 3.34}, "their_moment_within_spheres_in_the_crystal_μB": {"Fe": 3.19}}, "ground_state": {"method": "r²SCAN", "program": "dft", "energy_above_hull_meV_per_atom": 19, "magnetic_order": "antiferromagnetic"}, "notes_on_the_results": {"notes": ["Another cut of this face gives 2.87 J/m², as the mean of its two sides."]}, "run_times": {"this_property": ["The learned potential PET-OMat, first guess at the structure, which DFT may not use (10 atoms): 7 s on 4 vCPUs (Intel Xeon).", "The learned potential PET-OMat, screening and relaxations of candidate slabs, 3 runs (at most 96 atoms): from 25 s (1 face) to 86 s (15 faces) on 16 vCPUs (AMD EPYC), summing to 3.0 min.", "r²SCAN relaxation in a fixed cell, 5 runs (spin-polarised, cell with vacuum): from 53 s (20 atoms, 100 k-points, 6 steps) to 5.5 min (80 atoms, 16 k-points, 6 steps) on 16 vCPUs, summing to 13 min.", "r²SCAN single point, 10 runs (spin-polarised): from 28 s (10 atoms, 1,440 k-points) to 7.3 min (80 atoms, 36 k-points, cell with vacuum) on 16 vCPUs, summing to 23 min.", "Together these used 11 vCPU-hours.", "These runs were for 5 cuts of its faces together."]}}